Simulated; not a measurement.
{"formula": "GeTe", "space_group": "R-3m", "property": "plasma frequency and Fermi velocity", "method": {"name": "r²SCAN+rVV10", "program": "The DFT code and BoltzTraP2 26.3.1", "known_error": "In our tests on 28 metals, its plasma frequencies missed the measured ones by 13% in the median and were mostly too high, most of all in the magnets Fe and FeSn, at 1.7 and 2.6 times the measured."}, "notes": ["BoltzTraP2 interpolated the bands from 1513 irreducible k-points. The sums over the Fermi surface are at 300 K, without spin–orbit coupling. The plasma frequency is Drude's, unscreened. All electrons are taken to have one mean free path λ, which isn't calculated. Correlations that make electrons heavier are left out."], "caution": "Some of these results are doubtful; see the notes after them.", "values": {"plasma_frequency_eV": 0.54, "rms_fermi_velocity_1e5_m_per_s": 3.02, "resistivity_times_mean_free_path_1e-16_ohm_m2": 559, "lowest_plasma_frequency_eV": 0.39, "highest_plasma_frequency_eV": 0.59, "resistivity_times_mean_free_path_along_best_axis_1e-16_ohm_m2": 479, "resistivity_times_mean_free_path_along_worst_axis_1e-16_ohm_m2": 839}, "structure": {"cell": {"a": 4.016, "c": 24.468}, "sites": [["Ge", "6c", 0, 0, 0.1293], ["Te", "6c", 0, 0, 0.4023]], "relaxed_in": "r²SCAN+rVV10", "starting_structure": "a calculated one from the Alexandria database"}, "ground_state": {"method": "r²SCAN+rVV10", "program": "dft", "energy_above_hull_meV_per_atom": 0, "magnetic_order": "none"}, "notes_on_the_results": {"notes": ["The plasma frequency is 0.59 eV in the ab plane and 0.39 along c, with a root mean square of 0.54. On their own k-mesh, these sums have 0.034 states per eV and atom at the Fermi level.", "The resistivity times λ is 479 × 10⁻¹⁶ Ω m² in the ab plane and 839 along c, with a harmonic mean of 559.", "In this method it has few carriers, whose number rests on a slight overlap of the bands, so these figures are only rough.", "The remaining notes are on the crystal's structure and ground state.", "The ground state's bands, in r²SCAN+rVV10, touch or overlap only slightly, and that functional can close a real gap."]}, "run_times": {"this_property": ["r²SCAN+rVV10 single point with band energies, 2 runs (4 atoms, 400 k-points): 10 s (bands at 80 k-points) and 15 s (bands at 213 k-points) on 4 vCPUs (AMD EPYC).", "r²SCAN+rVV10 single point with band energies, 5 runs (4 atoms, 400 k-points): from 8 s (bands at 320 k-points) to 16 s (bands at 1,513 k-points) on 16 vCPUs (AMD EPYC), summing to 52 s.", "BoltzTraP2, band interpolation and Boltzmann transport, 4 runs (4 atoms, 3 bands): from 3 s (80 irreducible k-points) to 13 s (1,513 irreducible k-points) on 4 vCPUs (AMD EPYC), summing to 24 s.", "Together these used 17 vCPU-minutes."]}}